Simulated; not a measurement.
{"formula": "Rh2CrGe", "space_group": "I4/mmm", "property": "Bader charges", "method": {"name": "r²SCAN, with Bader's analysis of the density", "program": "our DFT code", "known_error": "In our tests on over 100 crystals, our DFT code's and VASP's mean charges of an element differed by 0.01 e in the median, and by about 0.3 e at most, in perchlorates, where our DFT code's match a calculation with all the electrons."}, "notes": ["A Bader charge is not an oxidation state: in a salt it's usually smaller, and in an alloy it also counts how the atoms share the space.", "Our own script averages the atoms' charges, and gives any maximum of the density on a bond between two like atoms of a non-metal or metalloid to those atoms.", "Electrons between the atoms, as in an electride, count as an atom's unless the density has a maximum there.", "The remaining notes are on the crystal's structure and ground state.", "r²SCAN can give a metal moments that are too large, or that the real one lacks, and can choose the wrong order."], "structure": {"cell": {"a": 3.938, "c": 7.015}, "sites": [["Rh", "4d", 0, 0.5, 0.25], ["Cr", "2a", 0, 0, 0], ["Ge", "2b", 0, 0, 0.5]], "relaxed_in": "r²SCAN", "starting_structure": "a calculated one from the Alexandria database"}, "values": {"mean_charges_e": {"Rh": -0.59, "Cr": 0.98, "Ge": 0.2}, "mean_basin_volumes_Å3": {"Rh": 15.8, "Cr": 9.7, "Ge": 13.1}}, "ground_state": {"method": "r²SCAN", "program": "our DFT code", "energy_above_hull_meV_per_atom": 0, "magnetic_order": "antiferromagnetic"}, "run_times": {"this_property": ["Our DFT code, r²SCAN single point with Bader charges (8 atoms, 810 k-points, spin-polarised): 31 s on 4 vCPUs (AMD EPYC)."]}}